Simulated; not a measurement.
{"formula": "Sc20O19", "space_group": "I4/m", "property": "electric field gradients and quadrupole couplings", "method": {"name": "r²SCAN", "program": "dft", "known_error": "In our tests on 74 crystals, 83 quadrupole couplings of various elements lay typically 10% from the measured ones, and within 25% four times in five, though small ones can be far off."}, "notes": ["The gradients are for atoms at rest. Vzz is the tensor's principal value of largest size. A coupling is the size of eQVzz/h, for the isotope's tabulated quadrupole moment Q (Stone, IAEA, INDC(NDS)-0833, 2021). A site's number counts its element's sites in the structure's order."], "structure": {"cell": {"a": 9.954, "c": 8.896}, "sites": [["Sc", "4c", 0, 0.5, 0], ["Sc", "4e", 0, 0, 0.253], ["Sc", "8h", 0.1017, 0.1978, 0], ["Sc", "8h", 0.3025, 0.6003, 0], ["Sc", "16i", 0.0985, 0.7056, 0.2526], ["O", "2a", 0, 0, 0], ["O", "4d", 0, 0.5, 0.25], ["O", "8h", 0.098, 0.6993, 0], ["O", "8h", 0.1943, 0.3988, 0], ["O", "16i", 0.1019, 0.2057, 0.2462]], "relaxed_in": "r²SCAN", "starting_structure": "a calculated one from the Materials Project"}, "values": {"sites": {"Sc1": {"Vzz_1e21_V_per_m2": -1.09, "asymmetry": 0.26, "Vzz_axis": "at right angles to c (towards a neighbouring O)", "isotope": "45Sc", "quadrupole_coupling_size_MHz": 5.82, "highest_NQR_line_MHz": 1.24}, "Sc2": {"Vzz_1e21_V_per_m2": -2.56, "asymmetry": 0.0, "Vzz_axis": "along c (towards a neighbouring O)", "isotope": "45Sc", "quadrupole_coupling_size_MHz": 13.6, "highest_NQR_line_MHz": 2.92}, "Sc3": {"Vzz_1e21_V_per_m2": -0.67, "asymmetry": 0.75, "Vzz_axis": "along c (towards a neighbouring O)", "isotope": "45Sc", "quadrupole_coupling_size_MHz": 3.58, "highest_NQR_line_MHz": 0.721}, "Sc4": {"Vzz_1e21_V_per_m2": -1.89, "asymmetry": 0.11, "Vzz_axis": "at right angles to c (towards a neighbouring O)", "isotope": "45Sc", "quadrupole_coupling_size_MHz": 10.0, "highest_NQR_line_MHz": 2.15}, "Sc5": {"Vzz_1e21_V_per_m2": -0.66, "asymmetry": 0.22, "Vzz_axis": "towards a neighbouring O", "isotope": "45Sc", "quadrupole_coupling_size_MHz": 3.5, "highest_NQR_line_MHz": 0.747}, "O1": {"Vzz_1e21_V_per_m2": 0.73, "asymmetry": 0.0, "isotope": "17O", "quadrupole_coupling_size_MHz": 0.452, "highest_NQR_line_MHz": 0.136}, "O2": {"Vzz_1e21_V_per_m2": -0.28, "asymmetry": 0.0, "isotope": "17O", "quadrupole_coupling_size_MHz": 0.176, "highest_NQR_line_MHz": 0.053}, "O3": {"Vzz_1e21_V_per_m2": -0.37, "asymmetry": 0.22, "isotope": "17O", "quadrupole_coupling_size_MHz": 0.23, "highest_NQR_line_MHz": 0.068}, "O4": {"Vzz_1e21_V_per_m2": -0.44, "asymmetry": 0.37, "isotope": "17O", "quadrupole_coupling_size_MHz": 0.275, "highest_NQR_line_MHz": 0.08}, "O5": {"Vzz_1e21_V_per_m2": 0.41, "asymmetry": 0.55, "isotope": "17O", "quadrupole_coupling_size_MHz": 0.252, "highest_NQR_line_MHz": 0.072}}}, "ground_state": {"method": "r²SCAN", "program": "dft", "energy_above_hull_meV_per_atom": 86, "magnetic_order": "none"}, "notes_on_the_results": {"notes": ["At Sc3, a coarser mesh of k-points changes the gradient by 6%.", "At O1, O2, O3, O4 and O5, a coarser mesh of k-points may change the gradient by up to a quarter, or by 0.04 × 10²¹ V/m² where it is small."]}, "run_times": {"this_property": ["r²SCAN single point with electric field gradients, 2 runs (39 atoms): 14 s (108 k-points) and 21 s (256 k-points) on 16 vCPUs (AMD EPYC)."]}}